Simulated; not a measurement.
{"formula": "NaGdOSe", "space_group": "I-4m2", "property": "relaxed structure and formation energy", "method": {"name": "r²SCAN", "program": "dft", "known_error": "On compounds other than oxides and halides in our tests, it missed measured formation enthalpies by 0.06 eV per atom and volumes by 1.6% on average. Its competing phases and elements may have used any of our builds. Put on one zero, their energies agreed within 0.13 meV per atom in nine of ten, but about one magnetic run in fifty ended in another state."}, "notes": ["A learned potential took the relaxation's first steps, and DFT finished it. No distortion of lower symmetry was looked for, except any that an order of spins or orbitals brings, so the crystal may be unstable against one.", "The hull is built from a list of measured and predicted phases of these elements, in the same method. Most of those were relaxed by a learned potential and then loosely by DFT, which in a few left the potential's cell as it was.", "A label such as O1 counts that element's sites, in the structure's order.", "Our list of phases has no other structure of this formula, so none was compared.", "The gap in r²SCAN is typically 20 to 30% too narrow, by our tests.", "r²SCAN can choose the wrong magnetic order, or give one to a crystal that really has none."], "values": {"formation_energy_eV_per_atom": -2.486, "energy_above_hull_meV_per_atom": 73, "cohesive_energy_eV_per_atom": 5.1, "band_gap_eV": 2.1, "gap_is_direct": false, "least_direct_gap_eV": 2.35, "density_g_per_cm3": 5.36, "volume_Å3_per_atom": 21.31, "magnetic_order": "antiferromagnetic", "kind_of_order_is_decided_in_this_method": true, "net_moment_μB_per_formula_unit": 0.0, "dimensions_of_bonding": 3, "is_polar": false, "nearest_neighbours_Å": {"Gd–O": 2.29, "Na–Se": 2.96}, "neighbours": {"Na": "5 Se (1 at 2.96 and 4 at 3.00 Å) [NaSe₅ square pyramid]", "Gd": "4 O at 2.29 Å and 2 Se at 2.99 Å", "O1": "4 Gd at 2.29 Å", "O2": "4 Gd at 2.29 Å", "Se": "5 Na (1 at 2.96 and 4 at 3.00 Å) and 2 Gd at 2.99 Å"}, "shortest_distances_of_other_pairs_Å": {"Na–Na": 3.5, "Gd–Gd": 3.59, "Na–Gd": 3.73}, "lowest_mixture_of_other_formulas": [{"formula": "Gd2O2Se", "space_group": "P-3m1", "share_of_atoms": 0.625, "formation_energy_eV_per_atom": -3.336, "structure_is_from": "the Materials Project"}, {"formula": "Na2Se", "space_group": "Fm-3m", "share_of_atoms": 0.375, "formation_energy_eV_per_atom": -1.266, "structure_is_from": "the Materials Project"}], "energy_above_that_mixture_meV_per_atom": 73}, "structure": {"cell": {"a": 4.03, "c": 20.988}, "sites": [["Na", "4e", 0, 0, 0.2016], ["Gd", "4f", 0, 0.5, 0.052], ["O", "2a", 0, 0, 0], ["O", "2b", 0, 0, 0.5], ["Se", "4e", 0, 0, 0.3425]], "relaxed_in": "r²SCAN", "before_relaxation": {"source": "a calculated one from the Open Quantum Materials Database", "space_group": "C2", "cell": {"a": 5.688, "b": 5.691, "c": 10.823, "beta": 104.22}, "sites": [["Na", "4c", 0.2041, 0, 0.404], ["Gd", "4c", 0.2005, 0.2622, 0.8965], ["O", "2a", 0, 0.0131, 0], ["O", "2a", 0, 0.5137, 0], ["Se", "4c", 0.1627, 0.4989, 0.3146]]}}, "notes_on_the_results": {"notes": ["The crystal's relaxation began in space group C2 with 8 atoms in the primitive cell, and ended within 0.03 Å of the higher symmetry of space group I-4m2.", "Through its 5 Se, Na shares edges with 8 Na and 2 Gd, and corners with 4 Na (Na–Se–Na 144°) and 6 Gd. Through its 4 O and 2 Se, Gd shares edges with 2 Na and 6 Gd, and corners with 6 Na and 2 Gd (Gd–O–Gd 123°).", "The formation energy is relative to bcc Na, ferromagnetic hcp Gd, O₂ molecules and trigonal Se.", "The band gap is indirect, from the zone-boundary point k = (0.5, 0, 0.5) to Γ. The least direct gap lies at Γ. Here k is in the reciprocal axes of the conventional cell."]}, "run_times": {"relaxation_and_ground_state": ["The learned potential PET-OMat, first guess at the structure, which DFT may not use (8 atoms): 9 s on 4 vCPUs (AMD EPYC).", "r²SCAN single point, 9 runs (spin-polarised): from 19 s (8 atoms, 48 k-points, light settings) to 31 s (16 atoms, 25 k-points, light settings) on 4 vCPUs (Intel Xeon), summing to 3.8 min.", "r²SCAN single point, 2 runs (32 atoms, 12 k-points, spin-polarised, light settings): 19 to 21 s each on 16 vCPUs (Intel Xeon).", "r²SCAN relaxation, 4 runs (8 atoms, spin-polarised): from 21 s to 42 s (both of those: 243 k-points, 2 steps) on 16 vCPUs (Intel Xeon), summing to 1.8 min.", "r²SCAN single point with band energies, 2 runs (8 atoms, 243 k-points, spin-polarised): 13 s (bands at 55 k-points) and 37 s (bands at 186 k-points) on 16 vCPUs.", "Together these used 68 vCPU-minutes."]}}